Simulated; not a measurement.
{"formula": "MnPtZn", "space_group": "Imm2", "property": "relaxed structure and formation energy", "method": {"name": "r²SCAN", "program": "our DFT code", "known_error": "On magnetic metals in our tests, it missed measured formation enthalpies by 0.08 eV per atom and volumes by 2% on average. Its competing phases and elements may have used any of our builds. Put on one zero, their energies agreed within 0.13 meV per atom in nine of ten, but about one magnetic run in fifty ended in another state."}, "notes": ["A learned potential took the relaxation's first steps, and DFT finished it. No distortion of lower symmetry was looked for, except any that an order of spins or orbitals brings, so the crystal may be unstable against one.", "The values with spin–orbit coupling rest on a further run, with no atom moved and the spins started along c. All the others leave it out. In our tests on six compounds, our DFT code and VASP differed by 0.01 eV per atom on average in the coupling's effect on the formation energy.", "The hull is built from a list of measured and predicted phases of these elements, in the same method. Most of those were relaxed by a learned potential and then loosely by DFT, which in a few left the potential's cell as it was.", "In our tests the cohesive energies of 22 transition metals missed by 0.4 eV per atom on average, and a compound carries its elements' errors in proportion.", "The states at the Fermi level are averaged over about 0.1 eV.", "The formation energy is relative to antiferromagnetic δ-Mn (lower in r²SCAN than its usual form), fcc Pt and hcp Zn.", "Our list of phases has no other structure of this formula, so none was compared.", "A non-collinear magnetic order, of which none was calculated, may be lower.", "r²SCAN can give a metal moments that are too large, or that the real one lacks, and can choose the wrong order.", "r²SCAN's large moments on Mn made several metals' volumes over 5% too large in our tests."], "caution": "Some of these results are doubtful; see the notes after them.", "structure": {"cell": {"a": 2.831, "b": 3.739, "c": 8.191}, "sites": [["Mn", "2a", 0, 0, 0], ["Pt", "2a", 0, 0, 0.3357], ["Zn", "2a", 0, 0, 0.6711]], "relaxed_in": "r²SCAN", "before_relaxation": {"source": "a calculated one from the Alexandria database", "space_group": "Imm2", "cell": {"a": 2.872, "b": 3.731, "c": 8.214}, "sites": [["Mn", "2a", 0, 0, 0], ["Pt", "2a", 0, 0, 0.3349], ["Zn", "2a", 0, 0, 0.669]]}}, "values": {"formation_energy_eV_per_atom": -0.546, "energy_above_hull_meV_per_atom": 36, "cohesive_energy_eV_per_atom": 4.01, "band_gap_eV": 0.0, "states_at_fermi_level_per_eV_per_atom": 0.35, "unenhanced_sommerfeld_coefficient_mJ_per_K2_per_mol_of_atoms": 0.82, "density_g_per_cm3": 12.08, "volume_Å3_per_atom": 14.45, "magnetic_order": "antiferromagnetic", "kind_of_order_is_decided_in_this_method": true, "net_moment_μB_per_formula_unit": 0.0, "formation_energy_with_spin_orbit_eV_per_atom": -0.529, "band_gap_with_spin_orbit_eV": 0.0, "states_at_fermi_level_with_spin_orbit_per_eV_per_atom": 0.35, "dimensions_of_bonding": 3, "is_polar": true, "nearest_neighbours_Å": {"Mn–Zn": 2.69, "Mn–Pt": 2.7}, "neighbours": {"Mn": "5 Zn (1 at 2.69 and 4 at 2.73 Å), 5 Pt (4 at 2.70 and 1 at 2.75 Å) and 2 Mn at 2.83 Å [cuboctahedron]", "Pt": "5 Mn (4 at 2.70 and 1 at 2.75 Å), 5 Zn (4 at 2.70 and 1 at 2.75 Å) and 2 Pt at 2.83 Å [cuboctahedron]", "Zn": "5 Mn (1 at 2.69 and 4 at 2.73 Å), 5 Pt (4 at 2.70 and 1 at 2.75 Å) and 2 Zn at 2.83 Å [cuboctahedron]"}, "lowest_mixture_of_other_formulas": [{"formula": "MnPtZn2", "space_group": "Pmmn", "share_of_atoms": 0.667, "formation_energy_eV_per_atom": -0.493, "structure_is_from": "OQMD"}, {"formula": "MnPt", "space_group": "P4/mmm", "share_of_atoms": 0.333, "formation_energy_eV_per_atom": -0.76, "structure_is_from": "the Materials Project"}], "energy_above_that_mixture_meV_per_atom": 36}, "notes_on_the_results": {"notes": ["In its magnetic order, a distortion strains the crystal by up to 0.4% and shifts atoms by up to 0.03 Å, which is averaged out in the structure that is given."]}, "run_times": {"relaxation_and_ground_state": ["The learned potential PET-OMat, first guess at the structure, which DFT may not use (3 atoms): 8 s on 4 vCPUs (AMD EPYC).", "Our DFT code, r²SCAN single point, 11 runs (spin-polarised): from 5 s (3 atoms, 192 k-points) to 15 s (3 atoms, 864 k-points, light settings) on 4 vCPUs (AMD EPYC), summing to 2.3 min.", "Our DFT code, r²SCAN single point, 8 runs (spin-polarised): from 10 s (12 atoms, 256 k-points, light settings) to 49 s (12 atoms, 1,152 k-points) on 16 vCPUs (AMD EPYC), summing to 2.4 min.", "Our DFT code, r²SCAN relaxation (3 atoms, 960 k-points, spin-polarised, 6 steps): 24 s on 4 vCPUs (AMD EPYC).", "Our DFT code, r²SCAN relaxation, 5 runs (spin-polarised): from 16 s (6 atoms, 480 k-points, 6 steps) to 31 s (3 atoms, 4,608 k-points, 7 steps) on 16 vCPUs (AMD EPYC), summing to 1.9 min.", "Our DFT code, r²SCAN single point with band energies (12 atoms, 1,152 k-points, bands at 314 k-points, spin-polarised): 78 s on 16 vCPUs (AMD EPYC).", "Our DFT code, r²SCAN single point with density of states (12 atoms, 120 k-points, 960-point k-mesh for the density of states, spin-polarised): 30 s on 16 vCPUs (AMD EPYC).", "Our DFT code, r²SCAN+SOC single point with density of states (12 atoms, 120 k-points, 960-point k-mesh for the density of states): 80 s on 16 vCPUs (AMD EPYC).", "Together these used 2.2 vCPU-hours."]}}